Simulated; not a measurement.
{"formula": "Hf4GaSb", "space_group": "P4/mcc", "property": "orbital make-up of the electronic states", "method": {"name": "r²SCAN, with Löwdin's projections of the states", "program": "our DFT code", "known_error": "In our tests on 61 crystals, our DFT code and VASP agreed within 0.05 eV on a centre and 1 point on a share nine times in ten, but another choice of orbitals often changes a share by 10 to 60% of itself, and typically moves a centre by 0.1 eV, or by 0.3 for an early metal's d and 0.7 for a metal's p."}, "notes": ["Our DFT code projects the states on free atoms' orbitals, made orthogonal by Löwdin's method, and our own script averages over energy, so counts and shares are approximate.", "A shell's centre is the mean energy of the middle 80% of its filled states, over all its element's atoms, and its marks are the means around their 10% and 90% points. Its count includes its share of the bonds, so a formally empty shell has one too.", "Energies are from the Fermi level, and states are counted down to −17 eV. A shell may have gaps between its marks, so its centre is a mean and needn't be a level. Weight in a distant band can pull a mark far out, and the centre too.", "Densities of states are of both spins, and are converged to about 5%, except beside narrow peaks and in dips. Those at the Fermi level are averaged over about 0.1 eV, so beside a steep edge they take in its tail.", "The rest of the states lies in shells that aren't named, such as most elements' outer s, or in no orbital, as between the atoms. Most metals' empty p shells aren't projected on, so their neighbours' counts and shares take in part of that weight.", "These states are calculated without spin–orbit coupling, which would split Hf 5d and Sb 5p."], "values": {"filled_shells": {"Hf 5d": {"electrons_per_atom": 3.1, "centre_eV": -1.6, "lower_mark_eV": -5.0, "upper_mark_eV": -0.4}, "Ga 4s": {"electrons_per_atom": 1.0, "centre_eV": -6.84, "lower_mark_eV": -8.7, "upper_mark_eV": -3.2}, "Ga 4p": {"electrons_per_atom": 2.5, "centre_eV": -2.61, "lower_mark_eV": -6.2, "upper_mark_eV": -0.7}, "Sb 5s": {"electrons_per_atom": 1.4, "centre_eV": -10.79, "lower_mark_eV": -12.9, "upper_mark_eV": -5.1}, "Sb 5p": {"electrons_per_atom": 3.5, "centre_eV": -4.42, "lower_mark_eV": -8.0, "upper_mark_eV": -1.9}}, "states_at_the_fermi_level_per_eV_per_atom": 0.39, "mean_states_per_eV_per_atom_in_ranges_from_the_fermi_level": {"−1.5 to 0 eV": 1.02, "−0.3 to 0 eV": 0.43, "0 to 0.3 eV": 0.35, "0 to 1.5 eV": 0.48}, "shares_at_the_fermi_level_percent": {"Hf 5d": 84, "Ga 4p": 6, "Sb 5p": 3, "the rest": 7}, "states_at_the_fermi_level_per_eV_per_atom_of_its_element": {"Hf 5d": 0.49, "Ga 4s": 0.007, "Ga 4p": 0.15, "Sb 5s": 0.01, "Sb 5p": 0.061}}, "structure": {"cell": {"a": 6.718, "c": 5.515}, "sites": [["Hf", "8m", 0.1434, 0.3375, 0], ["Ga", "2a", 0, 0, 0.25], ["Sb", "2c", 0.5, 0.5, 0.25]], "relaxed_in": "r²SCAN", "starting_structure": "a calculated one from the Alexandria database"}, "ground_state": {"method": "r²SCAN", "program": "our DFT code", "energy_above_hull_meV_per_atom": 73, "magnetic_order": "none"}, "notes_on_the_results": {"notes": ["Within 1.5 eV of the Fermi level the density of states, per eV and atom and averaged over about 0.1 eV, is highest (1.36) at −0.85 eV. It stays above half of that from −1.58 to −0.28 eV, which reaches beyond those 1.5 eV. Within 1.5 eV of the Fermi level it is lowest (0.33) at +0.10 eV."]}, "run_times": {"this_property": ["Our DFT code, r²SCAN single point with density of states (12 atoms, 252 k-points, 1,200-point k-mesh for the density of states): 61 s on 16 vCPUs (Intel Xeon)."]}}